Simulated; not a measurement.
{"material": "amorphous SiO₂/largely crystalline HfO₂ with an oxide layer of 75% Yb and 25% Ti", "family": "dipole layers between amorphous silica and largely crystalline hafnia", "design": {"dopant": "Ti", "codopant": "Yb", "share": 75}, "added_cations_1e14_per_cm2": {"Ti": 1.81, "Yb": 5.44}, "method": "Learned potentials made this structure. NEP89 quenched the two films, and PET-MAD relaxed them, and then, with every mass set to 25 u, melted the middle of the stack at 5000 K, held it at 3200 K for 4.5 ps, cooled it to 1400 K in 9 ps and then to 100 K, and relaxed it. r²SCAN in VASP at 420 eV (PAW, Γ point, dipole correction) then relaxed it for up to 12 steps, towards 0.12 eV/Å. Atoms tagged 0 stayed where the potentials put them, and those tagged 2 moved as one body. A threshold shift is the vacuum step of a blank, which is the same stack with a layer of HfO₂, less this stack's. The learned potential is poor for open 4f shells, so it melted Lu in place of Yb, and only the DFT relaxation tells the two apart. There Yb is trivalent, with its 4f electrons held in the core, so their levels are left out of the gap. Our DFT code has no PAW file of Eu, Gd or Yb with 4f in the core, so VASP calculated these cells. The undoped ones are our DFT code's.", "check_against_measurements": "This method missed its check: for six elements, differences between mean shifts were 0.32 V off, where 0.25 was allowed and predicting no change gives 0.44. That supports a large change's direction, and not its size. The other quantities are unchecked. Measured with Ti alone, in other stacks: about +0.25 V for 1 nm of its oxide (Maeng et al., Applied Physics Letters 96, 082905, 2010). No measured shift was compared for Yb.", "limits": "There is no silicon channel, gate metal or fixed charge, and the layer was put at the interface by hand. The potentials have no explicit long-range electrostatics. PET-MAD's energies favour large dipoles more than r²SCAN's do, so it probably exaggerates differences between layers. The slab's free faces can set its gap. The melt's height is fixed by an assumed volume for each oxide, which the added thickness mostly repeats.", "note": "This is one small glass. Its step scatters from glass to glass by 0.6 to 1.2 V, depending on the layer, so only the mean of many is a prediction. A state's shares are of its weight inside VASP's PAW spheres, and another division would give other shares.", "zero_of_the_shifts": "The blank only adds HfO₂ to HfO₂, which should shift nothing, yet its vacuum step lies 0.26 ± 0.05 V from that of the stack with no layer, for an unknown cause. So the zero of these shifts is unsure by about that much, and those from the blank were mostly more negative than the measured ones. This layer's mean shift is negative from the blank and positive from the stack with no layer, so the calculation doesn't show which way it moves a threshold.", "threshold_shift_of_all_cells_V": {"mean": -0.137, "standard_error": 0.068, "cells": 126, "mean_from_the_stack_with_no_layer": 0.123}, "r2SCAN": {"vacuum_step_hafnia_less_silica_eV": -1.55, "slab_gap_eV": 3.431, "highest_filled_state_shares": {"O": 0.9, "Si": 0.0, "Hf": 0.04, "Yb": 0.06, "Ti": 0.0}, "lowest_empty_state_shares": {"O": 0.07, "Si": 0.0, "Hf": 0.01, "Yb": 0.02, "Ti": 0.89}, "threshold_shift_V": -0.058, "largest_force_left_eV_per_angstrom": 0.137, "dopants": {"Ti": {"effective_coordination_number": 4.08, "oxygen_bond_angstrom": 1.875, "share_of_its_oxygens_on_Si": 0.44, "share_of_its_oxygens_on_Hf": 0.22}, "Yb": {"effective_coordination_number": 5.01, "oxygen_bond_angstrom": 2.205, "share_of_its_oxygens_on_Si": 0.64, "share_of_its_oxygens_on_Hf": 0.23}}, "Si_O_Si_bridges": 39, "oxygens_on_one_Si": 18, "O_O_bonds": 0}, "structure_from_the_learned_potentials": {"cell_angstrom": [10.5, 10.5, 29.0], "elements": "O O O Si O Si O Si O O O Si Si O Si O Si O O Si O O O Si Si O O O Si Si O Si O Si O Si O Si O Si O O Si O Si O O O O Si O O O O O O O O O O Si O Si O Si O O O O O Si O Hf Hf O Hf O O O O O O Hf O Hf Hf O Hf O Hf O O O O O Hf Hf Hf O O Hf O Hf O O O O Hf Hf O O O Hf O O O Hf O O Hf O O O Hf O O O O O O Hf O Hf O O O Hf O O Hf O O Hf O O O O Yb Ti O Yb O O O Yb O O O O Yb Yb Yb O Ti O", "tags": "111010011010001111101001000000111001010101100100101101010011110010001110222112122122121111221112111212121121212122121122212221212111212212121221111111111111111111111", "positions_angstrom": [[2.334, 5.528, 9.732], [8.274, 4.364, 16.12], [0.846, 2.406, 13.434], [3.048, 6.274, 8.463], [5.642, 5.574, 9.73], [3.704, 4.766, 5.998], [3.866, 1.414, 7.508], [5.892, 4.095, 18.847], [7.6, 1.421, 12.603], [5.513, 8.206, 5.383], [0.02, 8.485, 9.76], [8.765, 9.824, 6.316], [5.03, 0.634, 8.325], [2.208, 0.648, 5.559], [2.096, 0.556, 10.689], [4.4, 8.562, 11.716], [5.622, 7.027, 9.002], [6.602, 9.791, 11.752], [8.315, 1.733, 9.939], [8.962, 6.721, 6.507], [9.214, 7.825, 12.081], [8.94, 5.704, 7.787], [10.147, 10.12, 5.471], [0.893, 4.814, 10.079], [7.987, 1.631, 8.302], [7.657, 6.452, 5.536], [0.04, 3.918, 8.944], [5.44, 9.821, 7.434], [5.764, 9.775, 5.826], [8.961, 4.293, 8.583], [8.238, 7.101, 14.592], [5.399, 9.291, 10.728], [9.223, 3.229, 11.977], [3.611, 1.467, 5.908], [2.461, 5.691, 5.395], [6.759, 4.916, 10.759], [8.666, 0.412, 7.506], [7.948, 2.448, 11.376], [1.766, 6.825, 7.642], [0.941, 9.678, 9.181], [6.324, 6.992, 7.58], [8.073, 4.63, 9.855], [4.152, 5.256, 14.575], [6.371, 1.542, 8.375], [6.106, 6.777, 5.975], [3.552, 3.917, 13.906], [8.414, 3.063, 7.653], [5.112, 5.533, 5.572], [1.181, 7.482, 12.11], [1.471, 6.856, 6.033], [4.889, 0.029, 9.826], [2.429, 9.62, 9.891], [4.819, 0.511, 5.231], [0.95, 5.983, 18.338], [8.879, 8.308, 6.912], [6.911, 5.956, 11.942], [3.632, 4.993, 7.618], [3.628, 3.132, 5.585], [0.752, 4.121, 16.086], [10.346, 6.003, 10.44], [6.401, 0.419, 12.946], [6.279, 8.181, 9.913], [1.202, 9.896, 5.978], [1.726, 8.403, 5.498], [10.441, 7.49, 11.059], [1.096, 9.805, 7.582], [4.09, 7.516, 8.661], [7.354, 10.024, 5.499], [10.465, 5.054, 13.499], [1.188, 3.927, 11.422], [0.112, 3.696, 12.682], [10.402, 6.494, 5.765], [4.112, 9.462, 23.335], [9.368, 9.458, 23.347], [5.258, 0.71, 23.769], [2.792, 9.603, 19.604], [4.18, 0.943, 19.657], [0.332, 2.458, 21.95], [3.572, 5.115, 16.129], [5.584, 5.961, 21.95], [5.254, 4.212, 23.764], [4.29, 3.986, 19.097], [4.108, 5.959, 23.334], [8.114, 2.458, 21.764], [5.668, 0.556, 18.389], [1.449, 0.71, 22.232], [6.817, 4.23, 20.195], [0.088, 7.784, 17.788], [3.652, 9.168, 15.04], [8.265, 6.1, 19.586], [0.335, 9.459, 21.952], [8.109, 5.961, 21.763], [1.581, 9.384, 18.035], [9.215, 4.339, 19.405], [8.895, 6.468, 17.564], [1.444, 7.708, 22.228], [7.176, 5.973, 15.846], [2.869, 2.488, 19.602], [3.806, 6.814, 18.358], [2.818, 0.714, 23.708], [0.344, 0.747, 17.988], [0.011, 7.704, 23.762], [2.484, 5.934, 19.548], [5.254, 7.71, 23.765], [6.366, 10.044, 14.309], [3.446, 6.674, 14.122], [8.072, 0.71, 23.725], [5.647, 7.701, 18.302], [4.109, 2.459, 23.337], [6.994, 0.736, 20.058], [2.857, 5.956, 21.745], [6.812, 7.569, 20.04], [1.445, 4.208, 22.23], [2.863, 9.47, 21.747], [4.426, 9.306, 18.472], [5.589, 9.462, 21.955], [8.342, 2.434, 19.586], [5.762, 7.422, 16.41], [2.814, 4.211, 23.703], [9.366, 2.455, 23.347], [0.329, 5.956, 21.947], [9.56, 9.576, 17.843], [8.069, 7.71, 23.72], [6.7, 4.21, 22.246], [0.011, 4.206, 23.764], [5.002, 0.933, 16.536], [2.862, 2.457, 21.746], [2.059, 2.13, 17.832], [2.815, 7.712, 23.697], [1.62, 0.75, 20.018], [8.403, 9.538, 19.58], [9.501, 0.748, 19.745], [9.363, 5.956, 23.346], [6.533, 2.651, 18.336], [8.068, 4.209, 23.72], [8.118, 9.467, 21.764], [9.823, 4.377, 17.291], [0.015, 0.707, 23.767], [1.906, 7.785, 20.15], [6.704, 0.711, 22.249], [4.921, 1.094, 13.09], [5.588, 2.46, 21.956], [6.699, 7.711, 22.247], [1.756, 4.117, 20.137], [6.909, 9.449, 18.196], [2.886, 1.254, 14.708], [0.464, 0.873, 15.968], [2.491, 3.182, 15.913], [1.096, 0.59, 14.326], [2.97, 1.871, 10.559], [7.264, 7.745, 12.791], [9.454, 7.739, 19.74], [6.563, 3.369, 11.284], [9.549, 2.386, 17.888], [3.124, 2.305, 12.607], [2.14, 0.223, 12.309], [0.912, 7.381, 16.002], [0.842, 9.352, 14.096], [6.439, 5.498, 18.145], [10.384, 7.076, 14.017], [3.115, 7.317, 16.193], [2.75, 8.561, 12.972], [5.771, 5.327, 14.606], [4.571, 0.19, 14.954], [0.597, 0.602, 9.95]]}, "structure_after_r2SCAN": {"cell_angstrom": [10.5, 10.5, 29.0], "elements": "O O O Si O Si O Si O O O Si Si O Si O Si O O Si O O O Si Si O O O Si Si O Si O Si O Si O Si O Si O O Si O Si O O O O Si O O O O O O O O O O Si O Si O Si O O O O O Si O Hf Hf O Hf O O O O O O Hf O Hf Hf O Hf O Hf O O O O O Hf Hf Hf O O Hf O Hf O O O O Hf Hf O O O Hf O O O Hf O O Hf O O O Hf O O O O O O Hf O Hf O O O Hf O O Hf O O Hf O O O O Yb Ti O Yb O O O Yb O O O O Yb Yb Yb O Ti O", "tags": "111010011010001111101001000000111001010101100100101101010011110010001110222112122122121111221112111212121121212122121122212221212111212212121221111111111111111111111", "positions_angstrom": [[2.337, 5.537, 9.732], [7.976, 4.754, 16.035], [0.814, 2.812, 13.578], [3.048, 6.274, 8.463], [5.63, 5.566, 9.694], [3.704, 4.766, 5.998], [3.866, 1.414, 7.508], [5.631, 4.524, 18.676], [7.569, 1.459, 12.591], [5.513, 8.206, 5.383], [-0.132, 8.623, 9.69], [8.765, 9.824, 6.316], [5.03, 0.634, 8.325], [2.208, 0.648, 5.559], [1.973, 0.778, 10.596], [4.346, 8.587, 11.731], [5.619, 7.033, 9.0], [6.487, 9.892, 11.744], [8.318, 1.736, 9.937], [8.962, 6.721, 6.507], [9.006, 7.874, 11.913], [8.94, 5.704, 7.787], [10.147, 10.12, 5.471], [0.866, 4.882, 10.038], [7.987, 1.631, 8.302], [7.657, 6.452, 5.536], [0.04, 3.918, 8.944], [5.44, 9.821, 7.434], [5.764, 9.775, 5.826], [8.961, 4.293, 8.583], [8.06, 7.39, 14.465], [5.323, 9.326, 10.724], [9.186, 3.268, 11.971], [3.611, 1.467, 5.908], [2.461, 5.691, 5.395], [6.73, 4.884, 10.715], [8.666, 0.412, 7.506], [7.931, 2.464, 11.356], [1.766, 6.825, 7.642], [0.857, 9.773, 9.166], [6.324, 6.992, 7.58], [8.074, 4.623, 9.854], [3.919, 5.616, 14.391], [6.371, 1.542, 8.375], [6.106, 6.777, 5.975], [3.432, 4.252, 13.684], [8.414, 3.063, 7.653], [5.112, 5.533, 5.572], [0.989, 7.693, 12.028], [1.471, 6.856, 6.033], [4.795, 0.03, 9.803], [2.285, 9.722, 10.019], [4.819, 0.511, 5.231], [0.678, 6.472, 18.215], [8.879, 8.308, 6.912], [6.876, 5.886, 11.919], [3.632, 4.993, 7.618], [3.628, 3.132, 5.585], [0.488, 4.663, 15.961], [10.332, 6.106, 10.307], [6.288, 0.555, 12.908], [6.232, 8.184, 9.965], [1.202, 9.896, 5.978], [1.726, 8.403, 5.498], [10.283, 7.586, 10.951], [1.096, 9.805, 7.582], [4.09, 7.516, 8.661], [7.354, 10.024, 5.499], [10.252, 5.346, 13.33], [1.119, 4.05, 11.425], [-0.002, 3.93, 12.662], [10.402, 6.494, 5.765], [3.867, 9.929, 23.143], [9.124, 9.924, 23.155], [5.014, 1.176, 23.577], [2.522, 10.08, 19.434], [3.879, 1.415, 19.45], [0.087, 2.924, 21.759], [3.311, 5.422, 15.922], [5.339, 6.428, 21.758], [5.01, 4.679, 23.572], [4.032, 4.424, 18.94], [3.863, 6.426, 23.143], [7.87, 2.924, 21.572], [5.406, 0.97, 18.258], [1.205, 1.176, 22.041], [6.556, 4.686, 20.022], [-0.184, 8.25, 17.639], [3.388, 9.454, 14.9], [8.001, 6.547, 19.42], [0.09, 9.926, 21.76], [7.865, 6.428, 21.572], [1.309, 9.831, 17.89], [8.943, 4.788, 19.256], [8.621, 6.903, 17.409], [1.199, 8.175, 22.037], [6.939, 6.391, 15.751], [2.592, 2.961, 19.397], [3.538, 7.231, 18.155], [2.573, 1.181, 23.516], [0.088, 1.197, 17.838], [-0.233, 8.17, 23.57], [2.224, 6.399, 19.38], [5.009, 8.176, 23.574], [6.169, 10.271, 14.309], [3.108, 6.99, 13.965], [7.828, 1.176, 23.534], [5.381, 8.13, 18.151], [3.864, 2.926, 23.145], [6.74, 1.191, 19.897], [2.612, 6.422, 21.554], [6.551, 7.997, 19.875], [1.201, 4.674, 22.038], [2.618, 9.937, 21.555], [4.191, 9.726, 18.416], [5.345, 9.929, 21.764], [8.087, 2.878, 19.405], [5.578, 7.868, 16.283], [2.57, 4.677, 23.511], [9.121, 2.922, 23.155], [0.084, 6.423, 21.755], [9.295, 10.033, 17.683], [7.824, 8.177, 23.528], [6.455, 4.677, 22.054], [-0.234, 4.673, 23.573], [4.805, 1.248, 16.41], [2.617, 2.924, 21.554], [1.78, 2.604, 17.635], [2.57, 8.178, 23.506], [1.346, 1.228, 19.836], [8.145, 9.99, 19.404], [9.23, 1.199, 19.574], [9.119, 6.422, 23.154], [6.272, 3.08, 18.174], [7.823, 4.675, 23.528], [7.873, 9.934, 21.573], [9.55, 4.829, 17.156], [-0.229, 1.173, 23.575], [1.675, 8.248, 19.981], [6.459, 1.177, 22.058], [4.821, 1.285, 12.954], [5.344, 2.926, 21.764], [6.454, 8.177, 22.055], [1.5, 4.584, 19.96], [6.648, 9.875, 18.058], [2.777, 1.548, 14.562], [0.305, 1.227, 15.839], [2.098, 3.528, 15.603], [0.995, 0.843, 14.229], [2.914, 2.038, 10.422], [7.046, 7.745, 12.625], [9.186, 8.193, 19.558], [6.52, 3.337, 11.211], [9.318, 2.839, 17.733], [3.057, 2.564, 12.471], [1.95, 0.568, 12.234], [0.631, 7.778, 15.886], [0.645, 9.625, 13.937], [6.168, 5.933, 17.979], [10.188, 7.355, 13.908], [2.8, 7.62, 16.035], [2.552, 8.838, 12.788], [5.528, 5.871, 14.427], [4.4, 0.443, 14.847], [0.529, 0.773, 9.777]]}, "run_times": ["melt and quench of 2 cells with the learned potential PET-MAD, 64 runs (165 atoms): 2,220 to 6,643 s each on 4 vCPUs (AMD EPYC, Intel Xeon).", "r²SCAN relaxation in VASP, 127 runs (165 atoms): 1,233 to 15,288 s each on 16 vCPUs (AMD EPYC, Intel Xeon).", "HSE06 single point in VASP, 4 runs (165 atoms): 1,239 to 1,842 s each on 16 vCPUs (AMD EPYC, Intel Xeon)."]}